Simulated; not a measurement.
{"formula": "YAgMo2O8", "space_group": "C2/m", "property": "Seebeck coefficient against doping and temperature", "of": {"carriers": "holes"}, "method": {"name": "Boltzmann equation at a constant relaxation time, on HSE06's bands with spin–orbit coupling, as our own script fitted them to its levels and r²SCAN's", "program": "The DFT code and BoltzTraP2 26.3.1", "known_error": "In our only tests with gaps over 1 eV in r²SCAN, on three oxides and TiCoSb, whose gaps reach 2.2 eV, it fell short of all 14 measured coefficients, typically by a third."}, "notes": ["BoltzTraP2 interpolated the bands from 148 k-points that symmetry leaves distinct, and misses further points near the edges by about 1 meV.", "Each mass is that of one parabolic band with as many holes and the same conductivity or Seebeck coefficient.", "While one sign of carrier conducts, the coefficient depends on how the relaxation time changes with energy, and not on its length. The second set of values has scattering in proportion to the density of states, which in doped crystals missed measurements by more, nearly always falling short, and sometimes had the wrong sign.", "The highest power factor is sought among the dopings of 10¹⁷ to 10²¹ per cm³ that give the coefficient the carriers' own sign, and leave the Fermi level within 0.5 eV of the gap.", "Doping only moves the Fermi level in the static crystal's bands, which is crude at 10²¹ per cm³. Phonon drag and polarons are left out, and whether the crystal can be so doped or so heated isn't calculated.", "The remaining notes are on the crystal's structure and ground state.", "r²SCAN puts Cu's and Ag's filled d levels too high, so such a compound's gap is typically 0.8 to 1.5 eV too narrow, and can close."], "caution": "Some of these results are doubtful; see the notes after them.", "structure": {"cell": {"a": 9.849, "b": 10.728, "c": 7.231, "beta": 127.52}, "sites": [["Ag", "4i", 0.1862, 0, 0.5108], ["Y", "4g", 0, 0.1906, 0], ["Mo", "4h", 0, 0.3301, 0.5], ["Mo", "4i", 0.2979, 0, 0.0311], ["O", "4i", 0.0623, 0, 0.8713], ["O", "4i", 0.4773, 0, 0.6644], ["O", "8j", 0.0477, 0.2323, 0.352], ["O", "8j", 0.1708, 0.3703, 0.0879], ["O", "8j", 0.2243, 0.375, 0.75]], "relaxed_in": "r²SCAN", "starting_structure": "a guess, made by putting other elements into another crystal's structure, and relaxing or resizing it with learned potentials"}, "values": {"net_doping_per_cm3": [1e+18, 1e+19, 1e+20, 1e+21], "seebeck_coefficient_microvolt_per_K": {"300 K": [679, 480, 282, 92], "600 K": [734, 536, 338, 140], "900 K": [763, 564, 366, 166]}, "seebeck_coefficient_with_scattering_by_density_of_states_microvolt_per_K": {"300 K": [653, 455, 260, 76], "600 K": [714, 515, 317, 119], "900 K": [742, 544, 345, 144]}, "seebeck_coefficient_by_axis_microvolt_per_K": {"best conducting": {"300 K": [680, 482, 284, 95], "600 K": [736, 538, 339, 141], "900 K": [763, 565, 366, 166]}, "second": {"300 K": [674, 475, 276, 76], "600 K": [722, 524, 325, 126], "900 K": [756, 557, 359, 162]}, "third": {"300 K": [651, 453, 259, 96], "600 K": [775, 577, 382, 213], "900 K": [843, 645, 448, 259]}}, "conductivity_over_relaxation_time_1e18_per_ohm_m_s": {"300 K": [0.012, 0.12, 1.1, 10], "600 K": [0.0095, 0.095, 0.94, 8.3], "900 K": [0.0075, 0.075, 0.74, 6.6]}, "conductivity_over_relaxation_time_by_axis_1e18_per_ohm_m_s": {"best conducting": {"300 K": [0.029, 0.29, 2.9, 26], "600 K": [0.024, 0.24, 2.4, 21], "900 K": [0.019, 0.19, 1.9, 17]}, "second": {"300 K": [0.0057, 0.057, 0.56, 4.7], "600 K": [0.0043, 0.043, 0.42, 3.5], "900 K": [0.0033, 0.032, 0.32, 2.8]}, "third": {"300 K": [0.00026, 0.0026, 0.025, 0.19], "600 K": [0.00021, 0.0021, 0.021, 0.21], "900 K": [0.00023, 0.0023, 0.023, 0.24]}}, "fermi_level_below_the_valence_band_top_eV": {"300 K": [-0.15, -0.09, -0.02, 0.07], "600 K": [-0.34, -0.22, -0.1, 0.04], "900 K": [-0.56, -0.38, -0.2, 0.0]}, "conductivity_mass_in_electron_masses": {"300 K": [2.4, 2.4, 2.4, 2.8], "600 K": [3.0, 3.0, 3.0, 3.4], "900 K": [3.7, 3.7, 3.8, 4.2]}, "seebeck_mass_in_electron_masses": {"300 K": [4.2, 4.2, 4.1, 3.3], "600 K": [3.2, 3.2, 3.2, 2.8], "900 K": [2.7, 2.7, 2.7, 2.4]}, "highest_power_factor_over_relaxation_time_1e10_W_per_m_K2_s": {"300 K": 12, "600 K": 18, "900 K": 19}, "doping_at_that_power_factor_per_cm3": {"300 K": 4e+20, "600 K": 6e+20, "900 K": 7e+20}, "seebeck_coefficient_at_that_power_factor_microvolt_per_K": {"300 K": 175, "600 K": 186, "900 K": 193}, "gap_of_these_bands_eV": 3.65}, "ground_state": {"method": "r²SCAN", "program": "dft", "energy_above_hull_meV_per_atom": 0, "magnetic_order": "none"}, "notes_on_the_results": {"notes": ["The bands are r²SCAN's, corrected by a fit to HSE06's own levels at 38 k-points. Near the edges the fit misses a point that is left out of it by about 2 meV, on average.", "The bands have a gap of 3.65 eV, against a gap of 2.53 eV in r²SCAN with spin–orbit coupling.", "Within 0.3 eV of their top, the valence bands have maxima at Γ (one valley) and at a point near k = (0.65, 0.02, −0.61) (2 valleys, 0.18 eV lower). Here k is in the reciprocal axes of the conventional cell. Valleys with a barrier of under 15 meV between them count as one.", "The values without an axis are for grains of all orientations side by side. In so low a symmetry the axes are the conductivity's principal ones, which are found anew at each doping and temperature. It can conduct under 5% as well along the third as it does at best, so the coefficient there is of little use."]}, "run_times": {"this_property": ["r²SCAN+SOC single point with band energies, 5 runs (24 atoms, 36 k-points): from 33 s (bands at 8 k-points) to 86 s (bands at 55 k-points) on 16 vCPUs (Intel Xeon), summing to 5.3 min.", "Gaussian-process model of a hybrid's correction to the bands, 3 runs: 3 to 4 s each on 4 vCPUs (Intel Xeon), summing to 10 s.", "HSE06+SOC single point with band energies, 5 runs (24 atoms, 16 k-points, bands at 6 k-points, light settings): 1.8 to 2.2 min each on 32 vCPUs (Intel Xeon), summing to 10 min.", "BoltzTraP2, band interpolation and Boltzmann transport (24 atoms, 23 bands, 148 irreducible k-points): 12 s on 4 vCPUs (Intel Xeon).", "BoltzTraP2, band interpolation and search for valleys (24 atoms, 23 bands, 148 irreducible k-points): 4 s on 4 vCPUs (Intel Xeon).", "Together these used 6.8 vCPU-hours."]}}